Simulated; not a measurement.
{"formula": "RbNdP4O12", "space_group": "P2_1/c", "property": "effective masses", "method": {"name": "r²SCAN without spin–orbit coupling or phonons, as the bare bands' conductivity masses, averaged over each edge's carriers at 300 K", "program": "Our DFT code and BoltzTraP2 26.3.1"}, "notes": ["A carrier's mass is the harmonic mean over directions.", "The distance to the next band is the least at one k-point, among the states within 0.1 eV of the edge.", "A density-of-states mass gives the effective density of states at 300 K, and can lie under the conductivity mass where a band isn't parabolic.", "Real 4f levels, which are left out, can lie within the gap, and then take the place of a band edge.", "Values are capped at 50 mₑ. A heavier mass is only rough, and the interpolation's noise can make it far too light.", "Coordinates of k are in the reciprocal axes of the conventional cell.", "The remaining notes are on the crystal's structure and ground state.", "Nd is calculated as trivalent, with its 4f electrons held in the core, so their moment and levels are left out. Its PAW file is pslibrary's, regenerated with an added f projector that was set by agreement with VASP.", "The gap in r²SCAN is usually too narrow, but the 4f levels that are left out, above all Pr's and Tb's, can really lie inside a wide gap, and make the real one narrower still."], "caution": "Some of these results are doubtful; see the notes after them.", "values": {"electron_mass_mₑ": 0.6, "electron_masses_by_direction_mₑ": {"at 10° from the normal to the ab plane": 0.57, "along b": 0.6, "at 10° from a": 0.63}, "electron_density_of_states_mass_mₑ": 0.58, "effective_density_of_conduction_states_at_300_K_per_cm3": 1.1e+19, "conduction_bottom_at": "Γ", "distance_to_the_next_conduction_band_eV": 0.43, "hole_mass_mₑ": 34, "hole_masses_by_direction_mₑ": {"at 7° from a": 18, "along b": 38, "at 7° from the normal to the ab plane": "over 50"}, "hole_density_of_states_mass_mₑ": 17, "effective_density_of_valence_states_at_300_K_per_cm3": 1.8e+21, "valence_top_at": "near k = (0.13, 0.24, −0.33)", "distance_to_the_next_valence_band_eV": 0.0}, "structure": {"cell": {"a": 10.514, "b": 9.092, "c": 12.941, "beta": 125.17}, "sites": [["Rb", "4e", 0.2426, 0.0715, 0.0433], ["Nd", "4e", 0.3157, 0.7271, 0.8158], ["P", "4e", 0.0242, 0.0263, 0.2742], ["P", "4e", 0.1973, 0.6019, 0.0209], ["P", "4e", 0.3197, 0.1726, 0.3588], ["P", "4e", 0.3836, 0.0959, 0.7395], ["O", "4e", 0.0393, 0.5423, 0.8955], ["O", "4e", 0.0664, 0.5843, 0.7133], ["O", "4e", 0.1327, 0.594, 0.3067], ["O", "4e", 0.1527, 0.3449, 0.8357], ["O", "4e", 0.16, 0.7041, 0.0898], ["O", "4e", 0.2616, 0.0522, 0.5949], ["O", "4e", 0.2732, 0.2068, 0.7514], ["O", "4e", 0.301, 0.6538, 0.9852], ["O", "4e", 0.3637, 0.0355, 0.3238], ["O", "4e", 0.4235, 0.2404, 0.4859], ["O", "4e", 0.4238, 0.534, 0.3231], ["O", "4e", 0.4871, 0.6816, 0.7467]], "relaxed_in": "r²SCAN", "starting_structure": "a measured one from the Crystallography Open Database"}, "ground_state": {"method": "r²SCAN", "program": "our DFT code", "energy_above_hull_meV_per_atom": 0, "magnetic_order_without_4f_moments": "none"}, "notes_on_the_results": {"notes": ["The valence band comes within 0.02 eV of its top at Γ too.", "Holes, whose edge lies at a point near k = (0.13, 0.24, −0.33): 18.3 mₑ at 7° from a, 38.3 along b and 140 at 7° from the normal to the ab plane, with a harmonic mean of 34.0. Their band comes within 0.02 eV of that edge at Γ, where the gap counts as direct. Their density-of-states mass, with all bands and valleys, is 17.3 mₑ. At the edge's own wavevector, the next band lies 0.03 eV lower. Among the states within 0.1 eV of the edge, that vertical distance falls to zero."], "on_the_method": {"known_error": "We have no test on bands as narrow as its holes', whose masses depend strongly on the functional, and whose real carriers often hop as small polarons."}}, "run_times": {"this_property": ["Our DFT code, r²SCAN single point with band energies, 6 runs (72 atoms, 12 k-points): from 16 s (bands at 1 k-point) to 8.5 min (bands at 320 k-points) on 16 vCPUs, summing to 16 min.", "BoltzTraP2, band interpolation and Boltzmann transport (72 atoms, 20 bands, 223 irreducible k-points): 4 s on 4 vCPUs (Intel Xeon).", "Together these used 4.2 vCPU-hours."]}}